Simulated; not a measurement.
{"what": "The passage of one Zr atom through monolayer 1H-MoSe₂ with a vacancy of one Mo and three of its Se neighbours (cut from the upper face).", "series": ["Metals through monolayer 1H-MoSe₂ with a vacancy of one Mo and three of its Se neighbours (cut from the upper face) (the metal changes)", "Zr through openings in monolayer 1H-MoSe₂ (the opening changes)"], "method": "Plane-wave PAW DFT in our DFT code, with a smooth cutoff about 450 eV, Gaussian smearing of 0.01 eV, a dipole correction and a search for lower electronic states at each minimum and top. Structures, and every value that names no other method, are from r²SCAN+rVV10 on Γ alone, at its own lattice constant. The values of HSE06+rVV10, rev-vdW-DF2, RPBE are single points at those structures, and not their own minima or saddles. HSE06's rVV10 has our DFT code's own fitted damping. RPBE has no dispersion. Each value under energies includes the change that r²SCAN+rVV10 gave on a Γ-centred 3×3 k-mesh. The periodic cell is neutral, with one guest, and the sheet free-standing, with no substrate, metal film or field. Energies are static, with no zero-point or thermal terms, and with collinear spin and no spin–orbit coupling.", "search": "The learned potential PET-MAD-S 1.6 proposed the structures: it dropped the atom on up to ten spots of each face (or of one, where they're alike) and put it at 16 random places in the sheet, all within 2.5 Å of the defect's middle, and relaxed 15 ways through, of which 1 had its minima relaxed in DFT. The minima and tops given here were then relaxed in r²SCAN+rVV10, with every atom free and the cell fixed, the tops by a climbing elastic band. The atom was also dropped into the widest channel in r²SCAN+rVV10 itself. The path is the lowest over all those hops, which may be joined through copies by symmetry. Hops that looked far lower than the highest weren't climbed. No path was tried on which the atom stays behind in place of one of the sheet's, so a lower route may exist. The landings and the path were chosen on the coarser k-mesh. In choosing the deepest minimum, one more within 0.15 eV of the lowest was also compared on the finer one.", "lab_check": "The barriers are unchecked, as we found no measured one for a metal's passage through a known opening. Against related measurements, mostly on supported sheets or bulk crystals, r²SCAN+rVV10 missed two of our marks. Taking a top under the free atom's energy plus 0.3 eV as passable, it gave 4 of 5 reported outcomes (3 of them inferred with DFT's help), but not the only one that was blocked, Au at bilayer silica. For K on graphene it gave a binding 46% (0.46 eV) stronger, and a height just over 7% lower, than those on graphite, against marks of 25% and 7%. It met our marks on 6 bond lengths in graphene's holes (1.2% off on average; 4 are EXAFS fits of N-doped carbon powders) and on adatoms' sites and magnetism (5 of 6 right, but not Co's site).", "known_errors": "The search can miss a lower path or minimum. A second one, with other random starts and twice the effort, moved 5 of 58 random cases' barriers by over 0.1 eV: one down by 0.4 eV (53%), and four up by 8 to 14%. Another learned potential led DFT to a barrier over 0.1 eV lower in 2 of 27 (by 4 to 5%), and to such a deeper minimum in 1 of 28 (by 7% of its binding). Cells about twice as large moved 10 barriers by 0.05 eV on average (1.5% of their mean, but 45% of the smallest), and their binding energies by up to 7%, though the cases that depend most on the k-mesh weren't among them. In 4 cases VASP, on the same structures, differed by up to 0.02 eV in the barrier (at most 8%) and up to 0.13 eV in the binding energy (29% of that one).", "definitions": "A minimum counts if the guest has pulled none of the sheet's atoms from its place and lies within 3.3 Å of the defect's axis, or else only where no other was found. A landing is the lowest such one that an atom dropped from that side relaxed into, which can lie within the sheet, or at which the proposed paths stopped at over 2.2 Å from the middle on that side, if the way from there has the same top. A barrier is the path's top over that landing, so it leaves out the energy to get away again afterwards. The binding energy is the free atom's and the empty sheet's, less that of the deepest minimum that counts, which needn't lie on the path. A height is over the sheet's middle plane, as that lies about the atom. The solid metal is hcp Zr.", "empty_sheet": {"cell": "Mo26Se51", "unstrained_lattice_constant_A": 3.304, "faces_are_alike": false, "widest_straight_channel_radius_to_the_nuclei_A": 1.8, "cell_moment_muB": {"r²SCAN+rVV10": 0.0, "HSE06+rVV10": 0.0, "rev-vdW-DF2": 0.0, "RPBE": 0.0}, "highest_filled_and_lowest_empty_level_from_the_upper_vacuum_eV": {"r²SCAN+rVV10": [-5.38, -4.5], "HSE06+rVV10": [-5.7, -4.41]}, "about": "This is the lowest form that was found from starts near the plain cut. One whose atoms have hopped to other sites could be lower.", "largest_move_as_the_opening_relaxed_A": 2.61, "rebuilt": "Its lowest form that was found, which is used here, has moved one Se from a height of -1.7 to 0.9 Å."}, "free_atom_moment_muB": {"r²SCAN+rVV10": 4.0, "HSE06+rVV10": 4.0, "rev-vdW-DF2": 2.0, "RPBE": 2.0}, "outcome": "In r²SCAN+rVV10 the opening holds the atom 5.6 eV more tightly than the perfect sheet does, so getting away costs more than passing.", "energies": {"barrier_from_above_eV": {"HSE06+rVV10": 1.12, "rev-vdW-DF2": 1.28, "RPBE": 1.38}, "barrier_from_below_eV": {"HSE06+rVV10": 1.12, "rev-vdW-DF2": 1.28, "RPBE": 1.38}, "binding_energy_eV": {"r²SCAN+rVV10": 7.99, "HSE06+rVV10": 8.44, "rev-vdW-DF2": 8.24, "RPBE": 7.42}, "top_over_the_free_atom_eV": {"HSE06+rVV10": -7.32, "rev-vdW-DF2": -6.95, "RPBE": -6.05}, "deepest_minimum_over_the_solid_metal_eV": {"r²SCAN+rVV10": -2.03}, "deepest_minimum_over_an_adatom_on_the_perfect_sheet_eV": {"r²SCAN+rVV10": -5.61, "HSE06+rVV10": -5.87, "rev-vdW-DF2": -5.66, "RPBE": -5.54}, "top_over_an_adatom_on_the_perfect_sheet_eV": {"HSE06+rVV10": -4.75, "rev-vdW-DF2": -4.38, "RPBE": -4.16}}, "rates": {"about": "log₁₀ of the passages a second of an atom at the upper landing, by Arrhenius's law with an assumed, and not calculated, attempt frequency of 10¹³ per second. It leaves out getting away on the far side, and the atom's leaving by easier ways.", "at_100_C": {"r²SCAN+rVV10": -3.2, "HSE06+rVV10": -2.1, "rev-vdW-DF2": -4.3, "RPBE": -5.6, "spread_in_decades": 3.5}, "at_400_C": {"r²SCAN+rVV10": 4.0, "HSE06+rVV10": 4.6, "rev-vdW-DF2": 3.4, "RPBE": 2.7, "spread_in_decades": 1.9}}, "landing_from_above": {"height_A": 0.33, "nearest_neighbours_A": {"Se": [2.61, 2.62, 2.62, 2.94], "Mo": [2.88, 2.88, 3.37, 3.38]}, "guest_hirshfeld_moment_muB": 0.0, "guest_bader_charge_e": 1.57, "largest_move_of_a_sheet_atom_A": 0.64, "cell_moment_muB": {"r²SCAN+rVV10": 0.0, "HSE06+rVV10": 0.0, "rev-vdW-DF2": 0.0, "RPBE": 0.0}, "highest_filled_and_lowest_empty_level_from_the_upper_vacuum_eV": {"r²SCAN+rVV10": [-5.37, -4.85], "HSE06+rVV10": [-5.69, -4.74]}}, "landing_from_below": {"height_A": -0.58, "nearest_neighbours_A": {"Se": [2.61, 2.62, 2.62, 2.94], "Mo": [2.88, 2.88, 3.37, 3.37]}, "guest_hirshfeld_moment_muB": 0.0, "guest_bader_charge_e": 1.57, "largest_move_of_a_sheet_atom_A": 2.96, "cell_moment_muB": {"r²SCAN+rVV10": 0.0, "HSE06+rVV10": 0.0, "rev-vdW-DF2": 0.0, "RPBE": 0.0}, "highest_filled_and_lowest_empty_level_from_the_upper_vacuum_eV": {"r²SCAN+rVV10": [-5.43, -4.91], "HSE06+rVV10": [-5.74, -4.79]}}, "top_of_the_path": {"nearest_neighbours_A": {"Se": [2.57, 2.68, 2.71], "Mo": [2.75, 2.79]}, "guest_hirshfeld_moment_muB": 0.02, "guest_bader_charge_e": 1.51, "largest_move_of_a_sheet_atom_A": 1.19, "cell_moment_muB": {"r²SCAN+rVV10": 0.0, "HSE06+rVV10": 0.0, "rev-vdW-DF2": 0.0, "RPBE": 0.0}, "highest_filled_and_lowest_empty_level_from_the_upper_vacuum_eV": {"r²SCAN+rVV10": [-5.21, -4.9], "HSE06+rVV10": [-5.5, -4.75]}, "energy_of_bending_the_sheet_alone_eV": 0.91}, "path": {"about": "From above to below, in r²SCAN+rVV10, without the finer mesh. Energies count from the landing from above, and the images' include the smearing's entropy.", "steps": [{"minimum_eV": 0.0, "height_A": 0.33, "nearest_neighbours_A": {"Se": [2.61, 2.62, 2.62, 2.94], "Mo": [2.88, 2.88, 3.37, 3.38]}}, {"hop": "climbed", "top_eV": 1.16, "images_height_A": [0.33, -0.07, -0.82, -1.37, -1.63, -1.67, -1.22, -0.86, -0.58], "images_eV": [0.0, 0.04, 0.59, 0.78, 1.0, 1.16, 0.75, 0.16, 0.0], "images_cell_moment_muB": [0.0, 0.0, 2.0, 0.0, 0.0, 0.0, 0.0, 0.0, 0.0]}, {"minimum_eV": 0.0, "height_A": -0.58, "nearest_neighbours_A": {"Se": [2.61, 2.62, 2.62, 2.94], "Mo": [2.88, 2.88, 3.37, 3.37]}}], "crosses_this_far_from_the_axis_A": 0.2}, "structures": {"about": "Cartesian positions in Å, from r²SCAN+rVV10, of the guest and of 24 of the sheet's atoms about its way.", "cell": [[14.866, 8.583, 0.0], [-14.866, 8.583, 0.0], [0.0, 0.0, 17.0]], "empty": ["Mo 3.38 0.04 -0.09", "Se 4.93 -0.96 1.61", "Se 4.98 -0.91 -1.74", "Se -3.30 1.85 1.64", "Se -3.29 1.95 -1.73", "Se 1.49 -0.78 -1.33", "Mo -1.69 2.83 -0.02", "Se 0.00 1.38 0.90", "Se -1.67 4.69 1.64", "Se -1.63 4.73 -1.67", "Mo 1.69 2.83 -0.02", "Se 3.30 1.85 1.64", "Se 3.29 1.95 -1.73", "Mo 0.00 5.66 0.00", "Se 1.67 4.68 1.64", "Se 1.63 4.73 -1.67", "Mo -1.67 -2.89 -0.21", "Se 0.00 -3.60 1.54", "Se 0.00 -3.84 -1.81", "Mo 1.67 -2.88 -0.21", "Se -4.93 -0.96 1.61", "Se -4.98 -0.91 -1.74", "Mo -3.38 0.04 -0.09", "Se -1.49 -0.77 -1.32"], "landing_from_above": ["Zr 0.00 -0.65 0.29", "Mo 3.30 -0.04 -0.08", "Se 4.89 -1.00 1.59", "Se 4.96 -0.92 -1.74", "Se -3.31 1.80 1.65", "Se -3.23 1.92 -1.66", "Se 1.62 -0.87 -1.76", "Mo -1.66 2.85 0.09", "Se 0.00 1.68 1.46", "Se -1.69 4.73 1.72", "Se -1.61 4.71 -1.61", "Mo 1.66 2.85 0.09", "Se 3.31 1.80 1.65", "Se 3.23 1.92 -1.66", "Mo 0.00 5.67 0.06", "Se 1.69 4.73 1.72", "Se 1.61 4.71 -1.61", "Mo -1.74 -2.87 -0.27", "Se 0.00 -3.33 1.51", "Se 0.00 -3.83 -1.86", "Mo 1.74 -2.87 -0.27", "Se -4.89 -1.00 1.59", "Se -4.96 -0.92 -1.74", "Mo -3.30 -0.04 -0.08", "Se -1.62 -0.87 -1.76"], "landing_from_below": ["Zr 0.56 0.32 -0.42", "Mo 3.35 -0.07 0.14", "Se 5.04 -1.00 1.72", "Se 4.87 -0.95 -1.65", "Se -3.28 1.84 1.53", "Se -3.22 1.97 -1.78", "Se 1.57 -0.97 1.63", "Mo -1.61 2.88 -0.05", "Se -0.06 1.84 1.63", "Se -1.68 4.75 1.61", "Se -1.58 4.74 -1.72", "Mo 1.61 2.94 0.14", "Se 3.32 1.92 1.73", "Se 2.88 1.66 -1.64", "Mo 0.00 5.71 -0.02", "Se 1.66 4.86 1.72", "Se 1.61 4.69 -1.65", "Mo -1.64 -2.87 -0.21", "Se -0.05 -3.76 1.53", "Se 0.10 -3.77 -1.78", "Mo 1.68 -2.84 -0.05", "Se -4.88 -0.96 1.48", "Se -4.94 -0.91 -1.85", "Mo -3.30 0.02 -0.22", "Se -1.46 -0.84 -1.59"], "top_of_the_path": ["Zr 0.00 1.25 -1.26", "Mo 3.38 0.13 0.02", "Se 4.95 -0.94 1.63", "Se 4.89 -0.91 -1.69", "Se -3.30 1.78 1.57", "Se -3.15 1.94 -1.79", "Se 1.17 -0.77 -0.18", "Mo -1.70 2.96 0.04", "Se -0.04 1.71 1.37", "Se -1.67 4.83 1.72", "Se -1.59 4.78 -1.66", "Mo 1.74 2.94 0.12", "Se 3.34 1.92 1.75", "Se 3.08 1.88 -1.76", "Mo 0.01 5.72 0.04", "Se 1.68 4.85 1.74", "Se 1.63 4.77 -1.61", "Mo -1.62 -2.94 -0.21", "Se -0.10 -3.79 1.62", "Se 0.02 -3.90 -1.82", "Mo 1.58 -3.08 -0.05", "Se -4.85 -0.97 1.51", "Se -4.96 -0.93 -1.83", "Mo -3.29 -0.04 -0.23", "Se -1.55 -0.93 -1.72"]}, "run_times": ["relaxation with r²SCAN+rVV10 in our DFT code (3 atoms): 7 s on 8 vCPUs (AMD EPYC).", "starting structures, relaxed by the learned potential PET-MAD-S 1.6 (77 atoms): 65 s on 4 vCPUs (AMD EPYC).", "r²SCAN+rVV10 relaxations in our DFT code, with searches for lower electronic states, 31 runs (77 to 78 atoms): 201 to 6,610 s each on 16 vCPUs (AMD EPYC, AMD EPYC 9755, Intel Xeon).", "a search for resting places and paths, by the learned potential PET-MAD-S 1.6 (78 atoms): 787 s on 8 vCPUs (AMD EPYC).", "r²SCAN+rVV10 climbing elastic band in our DFT code, with a search for lower electronic states at its top (78 atoms): 5,099 s on 16 vCPUs (Intel Xeon).", "single points in our DFT code, with searches for lower electronic states, by r²SCAN+rVV10, rev-vdW-DF2, RPBE, 6 runs (1 to 78 atoms): 116 to 2,504 s each on 16 vCPUs (AMD EPYC, AMD EPYC 9755).", "HSE06+rVV10 single point in our DFT code, started from r²SCAN+rVV10's, with searches for lower electronic states, 3 runs (78 atoms): 71 to 104 s each on one H100.", "single points in our DFT code, with searches for lower electronic states, by r²SCAN+rVV10 (77 atoms): 1,511 s on 16 vCPUs (AMD EPYC 9755).", "HSE06+rVV10 single point in our DFT code, started from r²SCAN+rVV10's, with searches for lower electronic states, 2 runs (1 to 77 atoms): 15 to 182 s each on one H200.", "r²SCAN+rVV10 single points of the free atom in our DFT code, from 2 starts of its spin, with searches for lower electronic states (1 atoms): 251 s on 8 vCPUs (Intel Xeon).", "rev-vdW-DF2 single points of the free atom in our DFT code, from 2 starts of its spin, with searches for lower electronic states (1 atoms): 97 s on 8 vCPUs (AMD EPYC).", "RPBE single points of the free atom in our DFT code, from 2 starts of its spin, with searches for lower electronic states (1 atoms): 145 s on 8 vCPUs (Intel Xeon).", "HSE06+rVV10 single points of the free atom in our DFT code, from 2 starts of its spin, with searches for lower electronic states (1 atoms): 185 s on 8 vCPUs (AMD EPYC).", "r²SCAN+rVV10 relaxation of the solid metal in our DFT code (2 atoms): 18 s on 8 vCPUs (Intel Xeon)."]}